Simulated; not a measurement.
{"formula": "Zr6MoCo5", "space_group": "Cmmm", "property": "plasma frequency and Fermi velocity", "method": {"name": "r²SCAN", "program": "The DFT code and BoltzTraP2 26.3.1", "known_error": "In our tests on 28 metals, its plasma frequencies missed the measured ones by 13% in the median and were mostly too high, most of all in the magnets Fe and FeSn, at 1.7 and 2.6 times the measured."}, "notes": ["BoltzTraP2 interpolated the bands from 3210 irreducible k-points. The sums over the Fermi surface are at 300 K, without spin–orbit coupling. The plasma frequency is Drude's, unscreened. All electrons are taken to have one mean free path λ, which isn't calculated. Correlations that make electrons heavier are left out.", "These are the figures of the magnetic order that is given, and can change much with that order.", "The remaining notes are on the crystal's structure and ground state.", "r²SCAN puts the magnetic metals Cr, Fe and Co too low in energy beside many of their compounds, so one that has been made can seem unstable, most of all where that element is among its competing phases.", "r²SCAN can give a metal moments that are too large, or that the real one lacks, and can choose the wrong order."], "structure": {"cell": {"a": 4.573, "b": 13.705, "c": 6.45}, "sites": [["Zr", "4k", 0, 0, 0.2521], ["Zr", "8n", 0, 0.3324, 0.2504], ["Mo", "2b", 0.5, 0, 0], ["Co", "2c", 0.5, 0, 0.5], ["Co", "4i", 0, 0.1678, 0], ["Co", "4j", 0, 0.167, 0.5]], "relaxed_in": "r²SCAN", "starting_structure": "a guess, made by putting other elements into a known structure and scaling its cell"}, "values": {"plasma_frequency_eV": 3.8, "rms_fermi_velocity_1e5_m_per_s": 3.91, "resistivity_times_mean_free_path_1e-16_ohm_m2": 14.8, "lowest_plasma_frequency_eV": 3.66, "highest_plasma_frequency_eV": 3.89, "resistivity_times_mean_free_path_along_best_axis_1e-16_ohm_m2": 14.6, "resistivity_times_mean_free_path_along_worst_axis_1e-16_ohm_m2": 14.9, "spin_polarisation_of_current_percent": 2}, "ground_state": {"method": "r²SCAN", "program": "dft", "energy_above_hull_meV_per_atom": 35, "magnetic_order": "ferromagnetic"}, "notes_on_the_results": {"notes": ["The plasma frequency is 3.89 eV along a, 3.84 along c and 3.66 along b, with a root mean square of 3.80.", "The resistivity times λ is 14.6 × 10⁻¹⁶ Ω m² along a, 14.8 along b and 14.9 along c, with a harmonic mean of 14.8.", "The mean plasma frequency is 2.71 eV for the majority spin and 2.66 eV for the minority spin, which add in squares. In these sums the two spins have 0.46 and 0.14 states per eV and atom, with root-mean-square velocities of 3.19 and 5.61 × 10⁵ m/s. With one relaxation time, the current's spin polarisation is 2%, in favour of the majority spin."]}, "run_times": {"this_property": ["r²SCAN single point with band energies, 18 runs (12 atoms, 432 k-points, spin-polarised): from 20 s (bands at 192 k-points) to 91 s (bands at 399 k-points) on 16 vCPUs, summing to 14 min.", "BoltzTraP2, band interpolation and Boltzmann transport, 4 runs (12 atoms): from 7 s (16 bands, 80 irreducible k-points) to 20 s (17 bands, 1,197 irreducible k-points) on 4 vCPUs (AMD EPYC), summing to 43 s.", "BoltzTraP2, band interpolation and Boltzmann transport (12 atoms, 17 bands, 3,210 irreducible k-points): 39 s on 32 vCPUs (AMD EPYC).", "Together these used 4.2 vCPU-hours."]}}